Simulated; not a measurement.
{"formula": "Ce3Rh4Si4", "space_group": "Immm", "property": "orbital make-up of the electronic states", "method": {"name": "r²SCAN, with Löwdin's projections of the states", "program": "our DFT code", "known_error": "In our tests on 61 crystals, our DFT code and VASP agreed within 0.05 eV on a centre and 1 point on a share nine times in ten, but another choice of orbitals often changes a share by 10 to 60% of itself, and typically moves a centre by 0.1 eV, or by 0.3 for an early metal's d and 0.7 for a metal's p."}, "notes": ["Our DFT code projects the states on free atoms' orbitals, made orthogonal by Löwdin's method, and our own script averages over energy, so counts and shares are approximate.", "A shell's centre is the mean energy of the middle 80% of its filled states, over all its element's atoms, and its marks are the means around their 10% and 90% points. Its count includes its share of the bonds, so a formally empty shell has one too.", "Energies are from the Fermi level, and states are counted down to −12 eV, or −17 for Ce 5d and Si 3p. A shell may have gaps between its marks, so its centre is a mean and needn't be a level. Weight in a distant band can pull a mark far out, and the centre too.", "Densities of states are of both spins, and are converged to about 5%, except beside narrow peaks and in dips. Those at the Fermi level are averaged over about 0.1 eV, so beside a steep edge they take in its tail.", "The rest of the states lies in shells that aren't named, such as most elements' outer s, or in no orbital, as between the atoms. Most metals' empty p shells aren't projected on, so their neighbours' counts and shares take in part of that weight.", "The d shell of Ce is wide enough to take in part of the neighbours' states, so its weight in the filled states and at the Fermi level can be too high.", "These states are calculated without spin–orbit coupling, which would split Ce 4f.", "The remaining notes are on the crystal's structure and ground state.", "r²SCAN leaves the 4f electron of trivalent Ce at the Fermi level, which can make an insulator a metal. A partly filled 4f shell has several states in r²SCAN, and a calculation can end in one that is up to 0.1 eV per atom above the lowest.", "r²SCAN can give a metal moments that are too large, or that the real one lacks, and can choose the wrong order."], "caution": "The crystal's structure or ground state is in some doubt; see the notes after the results.", "values": {"filled_shells": {"Ce 5d": {"electrons_per_atom": 2.2, "centre_eV": -2.69, "lower_mark_eV": -7.1, "upper_mark_eV": -0.4}, "Ce 4f": {"electrons_per_atom": 1.1, "centre_eV": -0.5, "lower_mark_eV": -2.4, "upper_mark_eV": 0.0}, "Rh 4d": {"electrons_per_atom": 8.3, "centre_eV": -2.99, "lower_mark_eV": -4.9, "upper_mark_eV": -1.4}, "Si 3p": {"electrons_per_atom": 2.7, "centre_eV": -3.2, "lower_mark_eV": -5.4, "upper_mark_eV": -0.7}}, "states_at_the_fermi_level_per_eV_per_atom": 1.02, "mean_states_per_eV_per_atom_in_ranges_from_the_fermi_level": {"−1.5 to 0 eV": 0.7, "−0.3 to 0 eV": 0.92, "0 to 0.3 eV": 0.95, "0 to 1.5 eV": 2.43}, "shares_at_the_fermi_level_percent": {"Ce 4f": 59, "Ce 5d": 14, "Si 3p": 12, "Rh 4d": 11, "the rest": 5}, "states_at_the_fermi_level_per_eV_per_atom_of_its_element": {"Ce 5d": 0.51, "Ce 4f": 2.2, "Rh 4d": 0.31, "Si 3p": 0.33}}, "structure": {"cell": {"a": 4.046, "b": 4.165, "c": 24.442}, "sites": [["Ce", "2a", 0, 0, 0], ["Ce", "4j", 0.5, 0, 0.3557], ["Rh", "4i", 0, 0, 0.2499], ["Rh", "4j", 0.5, 0, 0.0995], ["Si", "4i", 0, 0, 0.4516], ["Si", "4j", 0.5, 0, 0.1986]], "relaxed_in": "r²SCAN", "starting_structure": "a calculated one from the Materials Project"}, "ground_state": {"method": "r²SCAN", "program": "our DFT code", "energy_above_hull_meV_per_atom": 3, "magnetic_order": "ferromagnetic", "kind_of_order_is_decided_in_this_method": false}, "notes_on_the_results": {"notes": ["Within 1.5 eV of the Fermi level the density of states, per eV and atom and averaged over about 0.1 eV, is highest (4.41) at +1.30 eV. Within 1.5 eV of the Fermi level it is lowest (0.55) at −1.30 eV.", "The remaining notes are on the crystal's structure and ground state.", "The magnetic order is undecided, since the lowest states are too close to rank with confidence."]}, "run_times": {"this_property": ["Our DFT code, r²SCAN single point with density of states (11 atoms, 9×9×9 k-mesh, 17×17×17 k-mesh for the density of states, spin-polarised): 7.8 min on 16 vCPUs (AMD EPYC)."]}}